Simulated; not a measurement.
{"material": "amorphous Ti₀.₉Sn₀.₁O₂ on GaN", "family": "amorphous insulators on GaN and silicon carbide", "design": {"channel": "GaN", "host": "Ti", "guest": "Sn", "share": 0.1, "nitrogen": 0}, "what": "one cell of amorphous Ti₀.₉Sn₀.₁O₂", "formula": "Sn4Ti31O70", "method": "Quenched from the melt with the learned potential PET-MAD, which also gave the vibrations, and relaxed with its cell in r²SCAN (our DFT code). The gap with vibrations is from one snapshot, so its difference from the gap at rest is noisy. A gap is at Γ. It passes over one filled level for every 20 anions, and up to as many empty ones that are spread over fewer than ten atoms. Our DFT code is version 0.2.0, and VASP is version 6.6.1, in our patched build r10. PET-MAD gives forces in two ways, as the gradient of its energy and by a quicker direct prediction, which needn't agree with it. This cell was quenched with the gradient, and the glasses in the method's own check against measurements with the direct forces. The optical permittivity is from r²SCAN in VASP.", "check_against_measurements": {"summary": "Barriers for holes were compared with 18 photoemission values from three groups, mostly of simple oxides on GaN. A change of insulator within one group's values was 0.63 eV off, against 1.03 eV for predicting no change, but among the metal oxides alone it was hardly better than predicting no change. Barriers for electrons failed the same check (1.6 eV off, no better than no change), and oxynitrides, the interface's own dipole and the other properties are unchecked.", "properties": {"barrier for holes": {"bar": "missed, with an error in a change of 0.63 eV, where 0.5 was allowed and predicting no change gives 1.03", "least_change_taken_as_resolved": "0.65 eV"}}, "failed": {"barrier for electrons": "an error in a change of 1.63 eV, against a bar of 0.50 and 1.60 for predicting no change"}}, "known_limit": "Against 12 measured cases on GaN and SiC, ten of this method's conduction edges were within about 0.8 eV, as often high as low. MgO's was about 3 eV too low, and that of an oxide of Al and Ti 1.5 eV too high. So a change in the barrier for electrons between insulators was no better than predicting none.", "caveats": ["By our own rule, a cell is partly crystallised if its cations' strongest Bragg peak is over half a perfect crystal's. Glassy ones have 0.15 to 0.4 of it, and some lie between.", "The hybrid's gaps of these glasses can miss those of real films by about 2 eV either way. Silica's is 9.9 eV against a measured 8.9 (Afanas'ev and Stesmans, 2000), and MgO's barriers on GaN are 2.3 eV for holes and 0.1 for electrons, against a measured 1.2 and 2.8 (Supardan and colleagues, 2019)."], "quench_ps": 13.8, "partly_crystallised": false, "density_g_cm3": 3.576, "optical_permittivity_zz": 4.579, "gap_ev": {"r2scan": 3.394, "hse06": 4.602, "dielectric_dependent_pbe0": 5.059, "dielectric_dependent_pbe0_with_vibrations": 4.66}, "cations": {"Sn": {"anions_around": 5.25, "median_bond_angstrom": 2.017}, "Ti": {"anions_around": 5.387, "median_bond_angstrom": 1.918}}, "largest_force_left_ev_angstrom": 0.046, "structure_from_learned_potential": {"lattice_angstrom": [[11.292, 0.0, 0.0], [0.0, 11.292, 0.0], [0.0, 0.0, 11.292]], "sites_fractional": [["Ti", 0.6914, 0.3512, 0.4363], ["O", 0.5349, 0.9885, 0.5097], ["Ti", 0.7214, 0.8508, 0.0526], ["Ti", 0.4665, 0.2597, 0.2701], ["Sn", 0.1173, 0.0409, 0.4386], ["O", 0.9721, 0.2315, 0.1153], ["O", 0.6471, 0.4431, 0.573], ["Ti", 0.3235, 0.1168, 0.9565], ["Ti", 0.3635, 0.7059, 0.3739], ["O", 0.6538, 0.801, 0.2056], ["Ti", 0.1888, 0.9354, 0.0879], ["O", 0.5025, 0.5198, 0.8558], ["O", 0.9929, 0.4514, 0.2896], ["O", 0.8622, 0.8598, 0.7613], ["O", 0.0239, 0.692, 0.4216], ["O", 0.8903, 0.0639, 0.8854], ["O", 0.268, 0.0841, 0.5301], ["Ti", 0.9797, 0.6878, 0.0647], ["O", 0.227, 0.9566, 0.3286], ["O", 0.1576, 0.342, 0.1792], ["O", 0.6524, 0.7361, 0.4687], ["Ti", 0.6093, 0.2363, 0.8924], ["O", 0.2046, 0.9714, 0.9381], ["Sn", 0.6205, 0.8758, 0.3691], ["Ti", 0.5334, 0.4564, 0.6975], ["O", 0.4678, 0.7742, 0.8279], ["Ti", 0.8913, 0.0953, 0.0421], ["O", 0.6774, 0.5392, 0.1902], ["O", 0.4486, 0.8648, 0.3283], ["O", 0.9207, 0.6477, 0.2159], ["O", 0.9973, 0.6377, 0.8939], ["O", 0.4047, 0.3343, 0.1378], ["O", 0.3242, 0.8217, 0.0622], ["O", 0.7736, 0.3431, 0.2882], ["Ti", 0.1361, 0.6188, 0.7914], ["O", 0.7736, 0.5213, 0.4203], ["O", 0.4246, 0.1132, 0.3288], ["Ti", 0.3717, 0.9887, 0.4085], ["Ti", 0.3089, 0.2266, 0.6145], ["O", 0.1032, 0.5618, 0.1126], ["O", 0.3657, 0.581, 0.4776], ["O", 0.2018, 0.3221, 0.5363], ["Ti", 0.3462, 0.8573, 0.8868], ["Ti", 0.1784, 0.3417, 0.3563], ["O", 0.6376, 0.1113, 0.7832], ["Ti", 0.7713, 0.9921, 0.8007], ["O", 0.0514, 0.7262, 0.6908], ["O", 0.0898, 0.8943, 0.545], ["Ti", 0.8285, 0.5059, 0.2649], ["O", 0.2373, 0.6775, 0.9025], ["O", 0.1323, 0.179, 0.3214], ["O", 0.7276, 0.0108, 0.3521], ["O", 0.1603, 0.5029, 0.4215], ["Ti", 0.8172, 0.0391, 0.4816], ["Ti", 0.8794, 0.7062, 0.787], ["O", 0.6156, 0.3397, 0.7759], ["O", 0.9611, 0.1064, 0.4737], ["O", 0.0292, 0.3939, 0.9421], ["O", 0.2932, 0.434, 0.9398], ["O", 0.7447, 0.6464, 0.8328], ["Ti", 0.0781, 0.5941, 0.3056], ["O", 0.4207, 0.9981, 0.9064], ["O", 0.7534, 0.2095, 0.0043], ["O", 0.4243, 0.5763, 0.0843], ["Ti", 0.5721, 0.6494, 0.1609], ["Ti", 0.4344, 0.4204, 0.0105], ["O", 0.4896, 0.65, 0.2987], ["O", 0.8667, 0.8793, 0.4765], ["O", 0.0968, 0.7891, 0.094], ["O", 0.8452, 0.6642, 0.6182], ["O", 0.1798, 0.208, 0.9801], ["Ti", 0.9615, 0.7757, 0.5414], ["O", 0.2396, 0.6677, 0.2661], ["Ti", 0.215, 0.805, 0.6195], ["Sn", 0.26, 0.6545, 0.0814], ["O", 0.55, 0.3505, 0.3789], ["Ti", 0.7108, 0.3201, 0.1188], ["O", 0.2464, 0.6416, 0.6557], ["Ti", 0.2628, 0.4988, 0.5661], ["O", 0.2542, 0.211, 0.765], ["O", 0.4685, 0.1957, 0.6142], ["O", 0.5847, 0.618, 0.6754], ["Ti", 0.6003, 0.1069, 0.605], ["O", 0.6818, 0.9184, 0.9111], ["O", 0.3269, 0.3364, 0.3457], ["Ti", 0.1342, 0.1799, 0.1475], ["O", 0.6054, 0.3786, 0.01], ["O", 0.8539, 0.7738, 0.0125], ["O", 0.2831, 0.08, 0.1173], ["O", 0.4481, 0.2297, 0.9312], ["O", 0.3208, 0.8184, 0.5002], ["O", 0.8543, 0.4379, 0.1015], ["O", 0.6106, 0.7142, 0.0091], ["Sn", 0.1724, 0.3394, 0.8588], ["O", 0.705, 0.1976, 0.5094], ["O", 0.7485, 0.0104, 0.6291], ["Ti", 0.7021, 0.6123, 0.5502], ["O", 0.2691, 0.8799, 0.7411], ["O", 0.6039, 0.2245, 0.1894], ["O", 0.1438, 0.4649, 0.7334], ["Ti", 0.5785, 0.6613, 0.8505], ["O", 0.0504, 0.0302, 0.1143], ["O", 0.3824, 0.4093, 0.6457], ["Ti", 0.0117, 0.3983, 0.0982], ["O", 0.7981, 0.9893, 0.1088]]}, "structure_after_r2scan": {"lattice_angstrom": [[11.558, -0.26, -0.013], [-0.26, 11.43, -0.155], [-0.013, -0.155, 10.83]], "sites_fractional": [["Ti", 0.6955, 0.3709, 0.4507], ["O", 0.5489, 0.9941, 0.5567], ["Ti", 0.7341, 0.8398, 0.0301], ["Ti", 0.4745, 0.2668, 0.2999], ["Sn", 0.119, 0.0258, 0.4191], ["O", 0.9681, 0.2344, 0.1162], ["O", 0.6763, 0.4548, 0.6068], ["Ti", 0.3131, 0.1031, 0.9765], ["Ti", 0.3699, 0.7289, 0.3678], ["O", 0.667, 0.792, 0.1864], ["Ti", 0.1728, 0.9211, 0.1132], ["O", 0.5084, 0.5013, 0.8514], ["O", 0.9822, 0.4764, 0.2883], ["O", 0.8719, 0.8703, 0.7368], ["O", 0.0477, 0.6911, 0.4145], ["O", 0.8892, 0.0757, 0.8773], ["O", 0.2651, 0.0731, 0.5166], ["Ti", 0.9711, 0.6802, 0.0505], ["O", 0.1661, 0.922, 0.2804], ["O", 0.1447, 0.3483, 0.1958], ["O", 0.6613, 0.7482, 0.4988], ["Ti", 0.5962, 0.2294, 0.9007], ["O", 0.2158, 0.9712, 0.9426], ["Sn", 0.6223, 0.8433, 0.3566], ["Ti", 0.528, 0.4452, 0.6909], ["O", 0.4507, 0.7535, 0.8577], ["Ti", 0.8932, 0.0938, 0.042], ["O", 0.6688, 0.5241, 0.1899], ["O", 0.4589, 0.8876, 0.3529], ["O", 0.8873, 0.6567, 0.1882], ["O", 0.9825, 0.6202, 0.8723], ["O", 0.4032, 0.3452, 0.17], ["O", 0.3005, 0.8097, 0.071], ["O", 0.7771, 0.3564, 0.2988], ["Ti", 0.1237, 0.6177, 0.7803], ["O", 0.7649, 0.5451, 0.4245], ["O", 0.4455, 0.115, 0.3472], ["Ti", 0.4176, 0.0143, 0.4669], ["Ti", 0.302, 0.2324, 0.5865], ["O", 0.0985, 0.5732, 0.1147], ["O", 0.3752, 0.607, 0.4722], ["O", 0.1512, 0.2773, 0.5314], ["Ti", 0.3469, 0.8674, 0.9042], ["Ti", 0.183, 0.3195, 0.3764], ["O", 0.641, 0.1008, 0.8004], ["Ti", 0.7778, 0.9923, 0.789], ["O", 0.0584, 0.7451, 0.6948], ["O", 0.0886, 0.9022, 0.5471], ["Ti", 0.8217, 0.5218, 0.2683], ["O", 0.221, 0.6694, 0.8973], ["O", 0.1441, 0.1654, 0.3109], ["O", 0.7128, 0.9936, 0.3573], ["O", 0.1758, 0.4901, 0.4269], ["Ti", 0.8258, 0.0106, 0.4703], ["Ti", 0.8778, 0.7209, 0.7824], ["O", 0.5866, 0.3007, 0.755], ["O", 0.9609, 0.084, 0.434], ["O", 0.0427, 0.3929, 0.9437], ["O", 0.2921, 0.4477, 0.9677], ["O", 0.7236, 0.6693, 0.7658], ["Ti", 0.1021, 0.5832, 0.3112], ["O", 0.4319, 0.9973, 0.9389], ["O", 0.7434, 0.2058, 0.0162], ["O", 0.437, 0.5742, 0.0856], ["Ti", 0.5807, 0.6391, 0.1488], ["Ti", 0.4373, 0.3982, 0.0237], ["O", 0.5096, 0.6874, 0.299], ["O", 0.8707, 0.8597, 0.4612], ["O", 0.0644, 0.8025, 0.0782], ["O", 0.8708, 0.6597, 0.6102], ["O", 0.191, 0.2144, 0.9779], ["Ti", 0.9717, 0.7728, 0.5352], ["O", 0.2581, 0.6547, 0.2598], ["Ti", 0.2133, 0.8209, 0.6238], ["Sn", 0.2706, 0.6263, 0.0673], ["O", 0.5501, 0.3767, 0.4047], ["Ti", 0.7134, 0.325, 0.1258], ["O", 0.2398, 0.6578, 0.6461], ["Ti", 0.2784, 0.5224, 0.5643], ["O", 0.2592, 0.2339, 0.7472], ["O", 0.4523, 0.1764, 0.592], ["O", 0.5454, 0.6074, 0.6598], ["Ti", 0.6062, 0.1362, 0.6296], ["O", 0.6835, 0.8989, 0.8897], ["O", 0.3311, 0.3044, 0.4088], ["Ti", 0.1279, 0.184, 0.1392], ["O", 0.6042, 0.3713, 0.0072], ["O", 0.857, 0.7654, 0.963], ["O", 0.2737, 0.0857, 0.1343], ["O", 0.4375, 0.2363, 0.9449], ["O", 0.3068, 0.8344, 0.4886], ["O", 0.8524, 0.4332, 0.0965], ["O", 0.6351, 0.6858, 0.9925], ["Sn", 0.1845, 0.3486, 0.8573], ["O", 0.6924, 0.2262, 0.5218], ["O", 0.765, 0.0411, 0.6261], ["Ti", 0.7045, 0.6241, 0.5818], ["O", 0.2933, 0.8906, 0.7409], ["O", 0.6005, 0.2394, 0.2087], ["O", 0.1589, 0.4684, 0.7244], ["Ti", 0.5641, 0.6568, 0.8354], ["O", 0.0447, 0.0402, 0.0947], ["O", 0.3776, 0.4117, 0.6294], ["Ti", 0.0064, 0.3991, 0.1043], ["O", 0.8076, 0.9743, 0.1005]]}, "run_times": ["r²SCAN and HSE06 on the channel's crystal in our DFT code (4 atoms): 11 s on 16 vCPUs (Intel Xeon).", "melt and quench of the insulator on the channel with PET-MAD, 10 runs (288 atoms): 1,511 to 2,549 s each on 16 vCPUs (AMD EPYC).", "r²SCAN relaxation of the stack in our DFT code, 10 runs (378 atoms): 548 to 1,184 s each on 16 vCPUs (Intel Xeon).", "melt, quench and vibrations of the glass with PET-MAD, on its energy's gradient, 6 runs (105 atoms): 10,091 to 10,560 s each on 4 vCPUs (AMD EPYC).", "r²SCAN relaxation of the glass in our DFT code, 6 runs (105 atoms): 224 to 748 s each on 16 vCPUs (AMD EPYC, Intel Xeon).", "levels of the glass in our DFT code, once with HSE06 and twice with dielectric-dependent PBE0, 6 runs (105 atoms): 356 to 1,175 s each on 16 vCPUs (AMD EPYC, Intel Xeon)."]}